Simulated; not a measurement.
{"formula": "Cu2BeSnSe4", "space_group": "I-4", "property": "point defect", "of": {"defect": "N on Se's site"}, "method": {"name": "DD-RSH-CAM supercell at one k-point, with the atoms held where r²SCAN left them after a search in PBEsol, and corrected for its size", "program": "VASP 6.6.1, with our DFT code for the band gap and the permittivities, and pydefect 0.10.1 for the correction", "known_error": "Four deep acceptors' levels were 0.4 to 1.2 eV deeper than measured."}, "notes": ["Those differ slightly, which adds to the error of any difference between the runs, and can by itself fail a check.", "Charges from +1 to −1 were calculated, in a supercell of 48 atoms whose images lie 10.4 Å apart. There, at one mean-value k-point, away from Γ, VASP relaxed eight defect structures with PBEsol, and then, with r²SCAN, the best at each charge that the defect held. A relaxation stops, often at its first step in the second functional, once it is predicted to gain under 4 meV more in the first or 8 meV in the second, and that gain is counted. One that runs out of steps may have up to 50 meV left. The size correction (after Kumagai and Oba) uses a static permittivity of 11.9 to 12.5 by axis, from our DFT code's perturbation theory with r²SCAN. That functional gives this crystal a direct gap of only 0.48 eV, so the permittivity is a rough one, from a coarse k-mesh that avoids the points of high symmetry.", "Only the nearest neighbours are listed, so longer bonds may be left out.", "The remaining notes are on the crystal's structure and ground state.", "r²SCAN puts Cu's and Ag's filled d levels too high, so such a compound's gap is typically 0.6 to 1.1 eV too narrow, and can close."], "caution": "Some of these results are doubtful; see the notes after them.", "values": {"host_band_gap_eV": 1.53, "stable_charges": [0, -1], "transition_levels": [{"charges": "0/-1", "above_valence_band_eV": 0.7, "below_conduction_band_eV": 0.83}]}, "structure": {"cell": {"a": 5.593, "c": 11.016}, "sites": [["Cu", "2a", 0, 0, 0], ["Cu", "2c", 0, 0.5, 0.25], ["Be", "2b", 0, 0, 0.5], ["Sn", "2d", 0, 0.5, 0.75], ["Se", "8g", 0.224, 0.2507, 0.3871]], "relaxed_in": "r²SCAN", "starting_structure": "a calculated one, made by putting other elements into a structure from the Materials Project or the Crystallography Open Database and relaxing it with the learned potential PET-OMat"}, "ground_state": {"method": "r²SCAN", "program": "our DFT code", "energy_above_hull_meV_per_atom": 18, "magnetic_order": "none"}, "notes_on_the_results": {"notes": ["VASP then ran DD-RSH-CAM on two of the defect's structures and on the perfect cell, with the atoms held. Those are the states that were stable in r²SCAN or might become so, and the hybrid hasn't tested any other charge. The valence-band top is the perfect cell's highest level, moved by r²SCAN's step from its k-point to the true top, and the gap of 1.5 eV is DD-RSH-CAM's by our DFT code. These values leave out spin–orbit coupling, which narrows the ground state's gap by 0.03 eV. DD-RSH-CAM's share of exact exchange falls from 100% at short range to 9% at long range, which is the inverse of the crystal's electronic permittivity, and is half way between at 0.4 Å. In our tests DD-RSH-CAM gives Cu₂O its measured gap, but makes those of CuCl, CuBr and CuI 0.5 to 0.8 eV too wide.", "As the Fermi level rises through the gap, the defect's charge goes from 0 to −1. (0/−1) lies 0.70 eV above the valence-band top and 0.83 eV below the conduction-band bottom. No positive state was found to be stable in the gap.", "Counting from the valence-band top, the study from r²SCAN's energies, in HSE06's gap of 1.2 eV, has (0/−1) shallow, about 0.056 eV from the valence-band top by a hydrogen-like model.", "At a charge of −1, it has 1 Be at 1.63 Å, 2 Cu at 1.97 Å and 1 Sn at 2.06 Å, where Se had 1 Be at 2.25 Å, 2 Cu at 2.42 Å and 1 Sn at 2.57 Å. At a charge of 0, with one unpaired electron and 87% of the atoms' spin on one Cu, it has 1 Be at 1.64 Å, 2 Cu at 1.97 Å and 1 Sn at 2.07 Å, where Se had 1 Be at 2.25 Å, 2 Cu at 2.42 Å and 1 Sn at 2.57 Å.", "At a charge of 0, DD-RSH-CAM leaves a force of 1.0 eV/Å, net of any in the perfect cell, on an atom, so that state might gain up to some tenths of an eV by relaxing."]}, "run_times": {"this_property": ["Our DFT code, r²SCAN DFPT permittivity and Born charges with their ground state (8 atoms, 245 k-points, further k-points of its own for the field's response): 88 s on 16 vCPUs (AMD EPYC).", "Our DFT code, RPA@r²SCAN dielectric matrix at one q-point with its ground state (8 atoms, 4 k-points, 719 empty bands, 150 eV screening cutoff): 12 s on 16 vCPUs (AMD EPYC).", "Our DFT code, DD-RSH-CAM single point (8 atoms, 5×5×5 k-mesh): 77 s on 16 vCPUs (Intel Xeon).", "Our DFT code, DD-RSH-CAM's screened stand-in single point with band energies (8 atoms, 5×5×5 k-mesh, bands at 1 k-point): 88 s on 16 vCPUs (AMD EPYC).", "Our DFT code, r²SCAN single point (8 atoms, 4×4×4 k-mesh): 7 s on 4 vCPUs (AMD EPYC).", "Our DFT code, HSE06 single point with band energies (8 atoms, 5×5×5 k-mesh, bands at 1 k-point): 70 s on 16 vCPUs (AMD EPYC).", "Our DFT code, r²SCAN single point with band energies (8 atoms, 128 k-points, bands at 4 k-points): 10 s on 4 vCPUs (AMD EPYC).", "Our DFT code, r²SCAN DFPT permittivity and Born charges with their ground state (8 atoms, 4×4×4 k-mesh): 12 min on 4 vCPUs (AMD EPYC).", "Our DFT code, r²SCAN DFPT Γ-point phonons with their ground state (8 atoms, 4×4×4 k-mesh): 11 min on 16 vCPUs (AMD EPYC).", "pydefect, finite-size charge corrections, 8 runs: 1 to 3 s each on 4 vCPUs (AMD EPYC), summing to 18 s.", "Its runs, timed or not, include those on the perfect crystal, and the semilocal search for the defect's structures."]}}